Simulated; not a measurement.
{"formula": "PtCu14Au", "space_group": "Amm2", "property": "orbital make-up of the electronic states", "method": {"name": "r²SCAN, with Löwdin's projections of the states", "program": "our DFT code", "known_error": "In our tests on 61 crystals, our DFT code and VASP agreed within 0.05 eV on a centre and 1 point on a share nine times in ten, but another choice of orbitals often changes a share by 10 to 60% of itself, and typically moves a centre by 0.1 eV, or by 0.3 for an early metal's d and 0.7 for a metal's p."}, "notes": ["Our DFT code projects the states on free atoms' orbitals, made orthogonal by Löwdin's method, and our own script averages over energy, so counts and shares are approximate.", "A shell's centre is the mean energy of the middle 80% of its filled states, over all its element's atoms, and its marks are the means around their 10% and 90% points. Its count includes its share of the bonds, so a formally empty shell has one too.", "Energies are from the Fermi level, and states are counted down to −12 eV. A shell may have gaps between its marks, so its centre is a mean and needn't be a level. Weight in a distant band can pull a mark far out, and the centre too.", "Densities of states are of both spins, and are converged to about 5%, except beside narrow peaks and in dips. Those at the Fermi level are averaged over about 0.1 eV, so beside a steep edge they take in its tail.", "These states are calculated without spin–orbit coupling, which would split Au 5d and Pt 5d."], "caution": "Some of these results are doubtful; see the notes after them.", "structure": {"cell": {"a": 8.375, "b": 5.29, "c": 8.82}, "sites": [["Pt", "2a", 0, 0, 0], ["Cu", "2b", 0.5, 0, 0.1558], ["Cu", "2b", 0.5, 0, 0.6554], ["Cu", "4c", 0.255, 0, 0.8256], ["Cu", "4c", 0.2574, 0, 0.3246], ["Cu", "4d", 0, 0.2497, 0.2495], ["Cu", "4e", 0.5, 0.2497, 0.9037], ["Cu", "8f", 0.2609, 0.2477, 0.0787], ["Au", "2a", 0, 0, 0.5]], "relaxed_in": "r²SCAN", "starting_structure": "a calculated one from the Alexandria database"}, "values": {"filled_shells": {"Pt 5d": {"electrons_per_atom": 9.2, "centre_eV": -3.45, "lower_mark_eV": -6.1, "upper_mark_eV": -1.1}, "Cu 3d": {"electrons_per_atom": 9.8, "centre_eV": -2.83, "lower_mark_eV": -4.4, "upper_mark_eV": -1.6}, "Au 5d": {"electrons_per_atom": 9.7, "centre_eV": -5.36, "lower_mark_eV": -6.7, "upper_mark_eV": -2.2}}, "states_at_the_fermi_level_per_eV_per_atom": 0.29, "mean_states_per_eV_per_atom_in_ranges_from_the_fermi_level": {"−1.5 to 0 eV": 0.54, "−0.3 to 0 eV": 0.32, "0 to 0.3 eV": 0.3, "0 to 1.5 eV": 0.26}, "shares_at_the_fermi_level_percent": {"Cu 3d": 30, "Pt 5d": 6, "Au 5d": 2, "the rest": 61}, "states_at_the_fermi_level_per_eV_per_atom_of_its_element": {"Pt 5d": 0.27, "Cu 3d": 0.1, "Au 5d": 0.097}}, "ground_state": {"method": "r²SCAN", "program": "our DFT code", "energy_above_hull_meV_per_atom": 41, "magnetic_order": "none"}, "notes_on_the_results": {"notes": ["Within 1.5 eV of the Fermi level the density of states, per eV and atom and averaged over about 0.1 eV, is highest (1.66) at the lower end of that range. Within 1.5 eV of the Fermi level it is lowest (0.23) at +1.45 eV.", "The rest of the states lies in shells that aren't named, such as most elements' outer s, or in no orbital, as between the atoms. At the Fermi level it is so large that the named shells are a poor description. Most metals' empty p shells aren't projected on, so their neighbours' counts and shares take in part of that weight."]}, "run_times": {"this_property": ["Our DFT code, r²SCAN single point with density of states (16 atoms, 320 k-points, 1,800-point k-mesh for the density of states): 3.0 min on 16 vCPUs (Intel Xeon)."]}}